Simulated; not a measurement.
{"series": "Fluorite oxides with 2 Ce on cation sites, in a cell of 32 formula units, as a (111) film at +3% strain", "what_changes": "the host", "about": "These values are gathered from the members' own records, and the series may have further members that aren't given here. A pair of members is compared in the methods that have both. The methods disagree on it if two put it in opposite orders, each by more than any stated margin, and it's otherwise too close to tell if one is within that margin. Signs are counted likewise. A percentage is null where the mean size is within the margin. Agreement between methods doesn't show that they're right.", "quantities": [{"quantity": "the monoclinic (P2₁/c) phase's energy over that of the polar phase in the film's named orientation, in meV per formula unit"}, {"quantity": "the tetragonal (P4₂/nmc) phase's energy over that of the polar phase in the film's named orientation, in meV per formula unit"}, {"quantity": "the best-oriented polar phase's energy over that of the polar phase in the film's named orientation, in meV per formula unit"}, {"quantity": "the polar phase's gap, in eV", "methods_and_checks": ["DFT, from structures that the learned potential PET-MAD proposed. Each semilocal functional has its own relaxations, and any other method is a single point on those of r²SCAN+rVV10. A film is a bulk cell, strained from its own composition's stress-free polar phase. The gap counts a defect's level. The nearest checks against measurements follow. The HSE06 gap, against a film of Hf0.5Zr0.5O2: 6% too high on 1 value (mark 10%). This met our marks."], "members": [{"member": "Hf0.5Zr0.5O2"}, {"member": "HfO2"}, {"member": "ZrO2"}], "agreement": {"margin": 0.03, "all methods": {"on_each_member's_sign": {"agree": 3, "disagree": 0}, "on_each_pair's_order": {"agree": 0, "disagree": 0, "too_close_to_tell": 3}}}}, {"quantity": "the barrier to uniform reversal by the tetragonal structure, in meV per formula unit"}, {"quantity": "the barrier to uniform reversal across the cation planes, in meV per formula unit"}, {"quantity": "the barrier on the lowest free path found, in meV per formula unit"}, {"quantity": "the polarisation that reverses by the tetragonal structure, in μC/cm²", "methods_and_checks": ["DFT, from structures that the learned potential PET-MAD proposed. Each semilocal functional has its own relaxations, and any other method is a single point on those of r²SCAN+rVV10. A film is a bulk cell, strained from its own composition's stress-free polar phase. The nearest checks against measurements follow, for r²SCAN+rVV10. The polarisation by the tetragonal route, against spontaneous ones inferred from Y-doped HfO2 films: 12% off on 3 values (mark 20%). This met our marks. That polarisation, against √3 times the remanent one of (111) HfO2 films with Ce, Y or Zr: 2.1 times as large on 5 values (mark 20%); the changes are 46% off; 2 of 2 go the right way. This missed our marks. A remanent value counts only the part of a film that is polar and switches."], "members": [{"member": "Hf0.5Zr0.5O2"}, {"member": "HfO2"}, {"member": "ZrO2"}], "agreement": {"margin": 0.3, "all methods": {"on_each_member's_sign": {"agree": 3, "disagree": 0}, "on_each_pair's_order": {"agree": 3, "disagree": 0}}}}, {"quantity": "the polarisation that reverses across the cation planes, in μC/cm²", "methods_and_checks": ["DFT, from structures that the learned potential PET-MAD proposed. Each semilocal functional has its own relaxations, and any other method is a single point on those of r²SCAN+rVV10. A film is a bulk cell, strained from its own composition's stress-free polar phase. The nearest checks against measurements follow, for r²SCAN+rVV10. The polarisation by the tetragonal route, against spontaneous ones inferred from Y-doped HfO2 films: 12% off on 3 values (mark 20%). This met our marks. That polarisation, against √3 times the remanent one of (111) HfO2 films with Ce, Y or Zr: 2.1 times as large on 5 values (mark 20%); the changes are 46% off; 2 of 2 go the right way. This missed our marks. A remanent value counts only the part of a film that is polar and switches."], "members": [{"member": "Hf0.5Zr0.5O2"}, {"member": "HfO2"}, {"member": "ZrO2"}], "agreement": {"margin": 0.3, "all methods": {"on_each_member's_sign": {"agree": 3, "disagree": 0}, "on_each_pair's_order": {"agree": 2, "disagree": 0, "too_close_to_tell": 1}}}}]}